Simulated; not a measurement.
{"formula": "C9H12N2O3", "space_group": "P-1", "property": "effective masses", "method": {"name": "r²SCAN+rVV10 without spin–orbit coupling or phonons, as the bare bands' conductivity masses, averaged over each edge's carriers at 300 K", "program": "The DFT code and BoltzTraP2 26.3.1"}, "notes": ["A carrier's mass is the harmonic mean over directions.", "The distance to the next band is the least at one k-point, among the states within 0.1 eV of the edge.", "Values are capped at 50 mₑ. A heavier mass is only rough, and the interpolation's noise can make it far too light.", "Coordinates of k are in the reciprocal axes of the conventional cell.", "The remaining notes are on the crystal's structure and ground state.", "In a crystal of molecules, the gap in r²SCAN+rVV10 was typically 35 to 45% narrower than by G₀W₀ in our tests."], "values": {"electron_mass_mₑ": 9.2, "electron_masses_by_direction_mₑ": {"at 5° from [01−1]": 4.8, "at 4° from [011]": 14, "at 5° from the normal to the bc plane": 22}, "electron_density_of_states_mass_mₑ": 8.5, "effective_density_of_conduction_states_at_300_K_per_cm3": 6.2e+20, "conduction_bottom_at": "zone-boundary point k = (0.5, 0, 0)", "distance_to_the_next_conduction_band_eV": 0.01, "hole_mass_mₑ": 6.4, "hole_masses_by_direction_mₑ": {"at 12° from [10−1]": 2.5, "at 7° from [101]": 15, "normal to the ac plane": "over 50"}, "hole_density_of_states_mass_mₑ": 11, "effective_density_of_valence_states_at_300_K_per_cm3": 8.9e+20, "valence_top_at": "zone-boundary point k = (0.5, 0.5, 0)", "distance_to_the_next_valence_band_eV": 0.11}, "structure": {"cell": {"a": 7.52, "b": 7.898, "c": 8.125, "alpha": 86.3, "beta": 72.68, "gamma": 72.21}, "sites": [["C", "2i", 0.0407, 0.1392, 0.217], ["C", "2i", 0.0464, 0.815, 0.2806], ["C", "2i", 0.1063, 0.9575, 0.1799], ["C", "2i", 0.1533, 0.2195, 0.0843], ["C", "2i", 0.2024, 0.2774, 0.5004], ["C", "2i", 0.2604, 0.3973, 0.6005], ["C", "2i", 0.2828, 0.0844, 0.9688], ["C", "2i", 0.3529, 0.76, 0.9269], ["C", "2i", 0.4619, 0.3222, 0.6206], ["H", "2i", 0.073, 0.797, 0.6693], ["H", "2i", 0.0888, 0.359, 0.4467], ["H", "2i", 0.1458, 0.3584, 0.0751], ["H", "2i", 0.1545, 0.4346, 0.7275], ["H", "2i", 0.2209, 0.0157, 0.5913], ["H", "2i", 0.2586, 0.5217, 0.5323], ["H", "2i", 0.256, 0.678, 0.9519], ["H", "2i", 0.3261, 0.2088, 0.3934], ["H", "2i", 0.3931, 0.0873, 0.8491], ["H", "2i", 0.3888, 0.7899, 0.7904], ["H", "2i", 0.3696, 0.6311, 0.2576], ["H", "2i", 0.4863, 0.6871, 0.9591], ["O", "2i", 0.1567, 0.6571, 0.2656], ["O", "2i", 0.4099, 0.8008, 0.468], ["O", "2i", 0.4878, 0.4081, 0.7413], ["N", "2i", 0.1327, 0.1429, 0.607], ["N", "2i", 0.2549, 0.9266, 0.0265]], "relaxed_in": "r²SCAN+rVV10", "starting_structure": "a measured one from the Crystallography Open Database"}, "ground_state": {"method": "r²SCAN+rVV10", "program": "dft", "energy_above_hull_meV_per_atom": 158, "magnetic_order": "none"}, "notes_on_the_results": {"notes": ["The valence band comes within 0.02 eV of its top at the zone-boundary point k = (0.5, 0, 0) too.", "Holes, whose edge lies at the zone-boundary point k = (0.5, 0.5, 0): 2.51 mₑ at 12° from [10−1], 14.7 at 7° from [101] and 210 normal to the ac plane, with a harmonic mean of 6.37. Their band comes within 0.02 eV of that edge at the zone-boundary point k = (0.5, 0, 0), where the gap counts as direct. Their density-of-states mass, with all bands and valleys, is 10.8 mₑ. At the edge's own wavevector, the next band lies 0.38 eV lower. Among the states within 0.1 eV of the edge, that vertical distance falls to about 0.11 eV.", "The remaining notes are on the crystal's structure and ground state.", "Its volume ends 9% smaller than in the measured structure from which it began. The calculation leaves out thermal and zero-point expansion."], "on_the_method": {"known_error": "We have no test on crystals of molecules or on bands as narrow as its electrons' and holes', whose masses depend strongly on the functional, and whose real carriers often hop as small polarons."}}, "run_times": {"this_property": ["r²SCAN+rVV10 single point with band energies, 5 runs (52 atoms, 3×3×3 k-mesh): from 7 s (bands at 1 k-point) to 37 s (bands at 320 k-points) on 16 vCPUs (AMD EPYC), summing to 2.1 min.", "BoltzTraP2, band interpolation and Boltzmann transport (52 atoms, 4 bands, 333 irreducible k-points): 3 s on 4 vCPUs (Intel Xeon).", "Together these used 35 vCPU-minutes."]}}